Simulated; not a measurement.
{"formula": "InGaAl2Br8", "space_group": "P-3m1", "property": "spin–orbit splittings at the band edges", "method": {"name": "r²SCAN with spin–orbit coupling", "program": "dft", "known_error": "In our tests on 11 semiconductors with no atom heavier than tellurium, r²SCAN's split-off energies were typically 5% under the measured ones (in Carrier and Wei, arXiv:cond-mat/0403409), while its gaps are usually too narrow, and its spin splittings have had only one test against measurement (Sakano et al., arXiv:1205.3005)."}, "notes": ["The bands, and so the gap, were made self-consistent with spin–orbit coupling, with no atom moved.", "The crystal has an inversion, which with time reversal keeps every level twofold, so no band's spins are split.", "The remaining notes are on the crystal's structure and ground state.", "The gap of a halide in r²SCAN+rVV10 is typically 25 to 35% too narrow, by our tests."], "structure": {"cell": {"a": 7.52, "c": 9.47}, "sites": [["In", "1a", 0, 0, 0], ["Ga", "1b", 0, 0, 0.5], ["Al", "2d", "1/3", "2/3", 0.1821], ["Br", "2d", "1/3", "2/3", 0.942], ["Br", "6i", 0.1673, 0.8327, 0.271]], "relaxed_in": "r²SCAN+rVV10", "starting_structure": "a calculated one from the Alexandria database"}, "values": {"r²SCAN_gap_without_the_coupling_eV": 3.21, "r²SCAN_gap_with_the_coupling_eV": 3.19, "valence_top_at": "K", "conduction_bottom_at": "Γ", "valence_spin_splitting_meV": 0, "valence_spin_splitting_coefficient_α_eV_Å": 0, "conduction_spin_splitting_meV": 0, "conduction_spin_splitting_coefficient_α_eV_Å": 0}, "ground_state": {"method": "r²SCAN+rVV10", "program": "dft", "energy_above_hull_meV_per_atom": 75, "magnetic_order": "none"}, "notes_on_the_results": {"notes": ["Without the coupling, neither edge is a threefold level that lies clear of the other bands, so no split-off energy is given."]}, "run_times": {"this_property": ["r²SCAN single point, 2 runs (12 atoms): 6 s (18 k-points) and 10 s (100 k-points) on 4 vCPUs (Intel Xeon).", "r²SCAN single point with band energies, 2 runs (12 atoms, 18 k-points): 15 s (bands at 6 k-points) and 27 s (bands at 25 k-points) on 4 vCPUs (Intel Xeon).", "r²SCAN+SOC single point with band energies (12 atoms, 18 k-points, with a search for the band edges over many further k-points): 8 s on 16 vCPUs (Intel Xeon).", "Together these used 6.0 vCPU-minutes."]}}